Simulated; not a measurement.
{"property": "capture of carriers at a defect's level", "host": "monoclinic HfO₂", "formula": "HfO2", "space_group": "P2_1/c", "defect": "C on a site of O next to In on a site of Hf", "symbol": "C_O–In_Hf", "level": "(+2/+1)", "lies_on": "site 2 of O's 2 kinds (3 Hf at a mean 2.08 Å in the crystal)", "method": "Every value is calculated by DFT, and not measured, in our plane-wave PAW DFT code. Each is under its method's name: the screened hybrid HSE06; DD-r²SCAN, which is r²SCAN with a share of 1/ε∞ = 0.22 of unscreened exact exchange; the middle-range hybrid HISS; or plain r²SCAN, whose gap is too narrow. The cell has 144 sites, on r²SCAN's lattice, with one mean-value k-point and smooth cutoffs centred on 510 eV (HSE06 and HISS) and 540 eV (DD-r²SCAN and r²SCAN). Each charge's start came from a search of many sites, shapes and spins in r²SCAN and HSE06, on an earlier build. HSE06 relaxed those starts. To find two states that a downhill path joins, one charge's structure is then given the other charge and relaxed. Each method relaxed both states at those spins, and followed each along the line through the minima, with closed shells kept unpolarised. Lower electronic states were searched for at both minima's structures, and not at the other points. The points take a looser SCF tolerance than the default, which moved a test's energy by under 0.2 meV. Where the carrier leaves its orbital on the defect, the difference of the two curves is extended as a straight line. Levels have Kumagai and Oba's correction (Phys. Rev. B 89, 195205), and count from that method's own band edges. The ions beyond the cell are added, as a second vibration that a point charge displaces, to the relaxation energies, Huang–Rhys factors, light, barriers and cross-sections. Cross-sections follow Alkauskas, Yan and Van de Walle (Phys. Rev. B 90, 075202), on each method's anharmonic curves. All take HSE06's electron–phonon coupling with the bands within 26 meV of the edge, uncorrected for the cell's charge, and a point charge's Sommerfeld factor at HSE06's harmonic mean mass. That analysis is by our own code. There is no spin–orbit coupling, dispersion term, vibrational entropy or narrowing of the gap by vibrations.", "lab_check": {"result": "This kind missed most of the marks that were set before it was compared with measurements. Only its levels passed. The figures are HSE06's, mostly for Si, Ge and GaN, and no gate oxide or silicon nitride was checked.", "levels": "Passed in HSE06 and DD-r²SCAN, and missed in the other two. 55 of 57 were found, and missed by 0.13 eV on average (10% of the gap), and by up to 0.67. DD-r²SCAN's missed by 0.13, HISS's by 0.18 and r²SCAN's by 0.28. Differences within a host missed by 0.14 eV, which is 90% of their mean size, though those over 0.2 eV had the right sign in 93% of pairs. The only three in oxides (Ga₂O₃ and ZnO) were all about 0.4 eV too shallow (34 to 71% of their depth). HSE06's gaps of GaN and AlN are 8% too narrow, and the other hybrids' 5 to 16% too wide. Oxides' gaps may be further off.", "relaxation_energies": "Missed. 20 were too large by 0.17 eV on average (53% of the measured mean), as an offset and not a factor, and the other hybrids' were larger still. In GaN about 0.07 eV of that comes from how the measured ones are defined. Changes within a host were good to 28%, and those over 0.1 eV had the right sign in 96% of pairs. Ten phonon energies were 37% too low, largely as they leave out the ions beyond the cell.", "light": "Missed. All 16 energies were too low, by 0.45 eV on average (17%; DD-r²SCAN's missed by 12% and HISS's by 11%) and by up to 1.3 in ZnO, though changes over 0.2 eV within a host all had the right sign. Ten widths in GaN were within 11% on average, but their order was unreliable.", "cross_sections": "Missed badly. 30 of 44 got a value. The 16 that release under three times their relaxation energy were off by a median factor of 10, and by up to 10⁵. The other 14 were off by a median factor of about 6,000, and by up to 10¹⁰ or more, nearly all too low, as were all 7 at attractive centres.", "barriers": "Missed. The cross-sections' own had a value for only 11, which missed by 0.02 eV on average, or as much as their size. Of the 16 classical barriers on the curves, 8 were under 0.1 eV, and the rest were 0.12 to 2.3 eV. So a high barrier or a small cross-section here doesn't show that the real capture is slow."}, "known_error": "A random sample, of 69 levels of 25 defects, was repeated in HSE06 in a cell about twice as large, at one k-point. In gaps over 2 eV the levels moved by 0.3% of the gap on average, the relaxation energies by 1.5% of their mean and the barriers by 5% of theirs. In narrower gaps those were 1.3%, 7% and 27%, the last mostly in a few cases. Cross-sections typically moved under twofold, but at worst by over 10⁵ (in Ge). By the later, fuller set of those repeats, about one in nine distances between the minima, and one in seven Huang–Rhys factors, moved by 10% or more. Searching 26 crossings in all coordinates changed their barriers by about 20% of their mean, and lowered 5 by over 0.1 eV. In a small cell, VASP's HSE06 repeated 172 sums of the two relaxation energies to 0.3% of their mean in the wider gaps, and to 0.5% in the narrower. In one more it ended in another electronic state, and was 55% higher. A barrier that rests on an extended curve is rough. Searching 61 defects again, with three times the random moves, found a lower state at 7 of their 183 stable charges (4%).", "definitions": "Q is the mass-weighted distance along the straight line from the higher charge's minimum (x = 0) to the lower's (x = 1). A charge's relaxation energy is its energy at the other's structure above its own minimum. Its phonon energy is from the cell's curvature along Q about that minimum, and its Huang–Rhys factor counts the phonons in its relaxation. A barrier on the curves is the least classical energy at which the two states meet, with the carrier at its band's edge. Tunnelling or a crossing off the line can make a real activation energy far lower, and a repulsive centre's field adds to it. Marcus's is (released − λ)²/4λ, for the mean relaxation energy λ, where the two are within twofold. A capture is inverted if it releases more than the final charge's relaxation energy. Light's energies are vertical ones, between the level and that band's edge. They're given where they lie in the gap and both charges keep the carrier on the defect, and don't show that it glows. A width is at half height, for a Gaussian. It takes one vibration along the line for all those in the cell, and so is narrower than they would give wherever soft and stiff ones both take part. A cross-section is for direct capture by many phonons alone, into one final structure, and is the coefficient over √(3kT/m), with the density-of-states mass. It leaves out capture through excited or hydrogen-like states, other vibrations, Auger capture and light, so a real one can be far larger. The carrier is taken to be in its band, though many oxides trap holes by themselves. A host's atom between the sites, with an empty site beside it, has sometimes just swung aside by about 1 Å, with its bonds whole. A small v is a vacancy.", "notes_with_values_in_HSE06_unless_they_name_another_method": ["In this host HSE06 traps a hole with no defect, about 0.11 eV from its band's edge. So a defect binds one only by as much as its level is deeper than that.", "Some of these results are doubtful; see the notes after them."], "band_gap_eV": {"HSE06": 5.72, "DD-r²SCAN": 6.58, "HISS": 6.58, "r²SCAN": 4.59}, "level_above_valence_band_eV": {"HSE06": 3.31, "DD-r²SCAN": 3.8, "HISS": 3.93, "r²SCAN": 2.53}, "distance_between_the_minima_u½Å": {"HSE06": 2.18, "DD-r²SCAN": 2.2, "HISS": 2.2, "r²SCAN": 2.15}, "longest_move_of_an_atom_Å": {"HSE06": 0.14, "DD-r²SCAN": 0.14, "HISS": 0.14, "r²SCAN": 0.14}, "part_of_each_relaxation_energy_from_ions_beyond_the_cell_eV": 0.28, "states": [{"charge": 2, "net_spin_μB": 1, "structure_in_HSE06": "One In lies on a 7-fold site of Hf, with 6 O at 2.06 to 2.25 Å. A 3-fold site of O is empty, 1.98 Å from the O, 1.07 Å from the C and 2.24 Å from the In. A 3-fold site of O is empty, 1.02 Å from the O, 2.36 Å from the C and 2.17 Å from the In. The two empty sites are 2.79 Å apart.", "relaxation_energy_eV": {"HSE06": 1.18, "DD-r²SCAN": 1.23, "HISS": 1.27, "r²SCAN": 1.13}, "phonon_energy_meV": {"HSE06": 41, "DD-r²SCAN": 42, "HISS": 43, "r²SCAN": 41}, "Huang_Rhys_factor": {"HSE06": 25.0, "DD-r²SCAN": 26.0, "HISS": 27.0, "r²SCAN": 24.0}}, {"charge": 1, "net_spin_μB": 0, "structure_in_HSE06": "One C lies 0.94 Å from a 3-fold site of O, with 2 O at 1.48 to 1.53 Å and 2 Hf at 2.18 to 2.31 Å. One In lies on a 7-fold site of Hf, with 6 O at 2.07 to 2.23 Å and 1 C at 2.65 Å. Those two atoms are 2.65 Å apart. Of the host's other atoms, these have drawn apart: Hf–O from 2.14 to 3.14 Å.", "relaxation_energy_eV": {"HSE06": 1.09, "DD-r²SCAN": 1.13, "HISS": 1.17, "r²SCAN": 1.03}, "phonon_energy_meV": {"HSE06": 37, "DD-r²SCAN": 38, "HISS": 39, "r²SCAN": 37}, "Huang_Rhys_factor": {"HSE06": 25.0, "DD-r²SCAN": 26.0, "HISS": 26.0, "r²SCAN": 24.0}}], "electron_capture": {"reaction": "C_O–In_Hf(+2) + e⁻ → C_O–In_Hf(+1)", "centre": "attractive", "energy_released_eV": {"HSE06": 2.41, "DD-r²SCAN": 2.78, "HISS": 2.65, "r²SCAN": 2.06}, "Marcus's_barrier_eV": {"HSE06": 0.36, "DD-r²SCAN": 0.54, "HISS": 0.42, "r²SCAN": 0.22}, "emitted_light_eV": {"HSE06": 1.33, "DD-r²SCAN": 1.65, "HISS": 1.48, "r²SCAN": 1.03}, "its_width_at_0_K_eV": {"HSE06": 0.53, "DD-r²SCAN": 0.55, "HISS": 0.56, "r²SCAN": 0.52}, "absorbed_light_that_frees_the_carrier_eV": {"HSE06": 3.59, "DD-r²SCAN": 4.01, "HISS": 3.92, "r²SCAN": 3.19}, "doubts_on_the_cross_section": "An attractive centre often captures much faster through its hydrogen-like states.", "direct_multiphonon_cross_section_at_300_K_cm²": {"HSE06": 4.7e-18, "DD-r²SCAN": 5.3e-20, "HISS": 1.2e-18, "r²SCAN": 1.3e-16}, "its_range_among_the_hybrids_in_decades": 1.9, "in_HSE06": {"coupling_eV_per_u½Å": 0.022, "coupling_taken_at": "C_O–In_Hf(+1)", "Sommerfeld_factor_at_300_K": 21.0, "coefficient_at_300_K_cm³_per_s": 4.4e-11, "cross_section_cm²": {"150 K": 2.3e-18, "450 K": 1.5e-17}, "its_activation_energy_near_300_K_eV": 0.06}}, "hole_capture": {"reaction": "C_O–In_Hf(+1) + h⁺ → C_O–In_Hf(+2)", "centre": "repulsive", "energy_released_eV": {"HSE06": 3.31, "DD-r²SCAN": 3.8, "HISS": 3.93, "r²SCAN": 2.53}, "Marcus's_barrier_eV": {"HSE06": 1.04, "DD-r²SCAN": 1.45, "HISS": 1.5, "r²SCAN": 0.49}, "emitted_light_eV": {"HSE06": 2.13, "DD-r²SCAN": 2.57, "HISS": 2.66, "r²SCAN": 1.4}, "its_width_at_0_K_eV": {"HSE06": 0.57, "DD-r²SCAN": 0.59, "HISS": 0.6, "r²SCAN": 0.56}, "absorbed_light_that_frees_the_carrier_eV": {"HSE06": 4.39, "DD-r²SCAN": 4.93, "HISS": 5.1, "r²SCAN": 3.55}, "no_cross_section": "No usable electron–phonon coupling was obtained."}, "agreement_between_methods": {"the_level_lies": {"in the gap's upper half": "HSE06, DD-r²SCAN, HISS and r²SCAN"}, "the_lower_barrier_on_the_curves_is": {"the electron's": "HSE06, DD-r²SCAN, HISS and r²SCAN"}, "the_electron's_capture_is": {"inverted": "HSE06, DD-r²SCAN, HISS and r²SCAN"}, "the_hole's_capture_is": {"inverted": "HSE06, DD-r²SCAN, HISS and r²SCAN"}, "range_of_λ_among_the_hybrids_as_percent_of_its_mean": 7}, "atoms_in_HSE06": {"orbital_that_takes_the_carrier": "By Löwdin's projections at x = 0.5 and one k-point, which can make like atoms differ, it has 45% on C1 (mostly p), 15% on Hf3 (mostly d), 11% on O1 (mostly p), 9% on Hf1 (mostly d) and 6% on O2 (mostly p), and 2% on the half of the atoms that is furthest from the defect.", "bonds_and_near_distances_that_change_most_Å_from_+2_to_+1": ["Hf1–C1 2.447 → 2.314", "Hf5–O2 2.513 → 2.384", "C1–O2 1.413 → 1.530", "O1–C1 1.367 → 1.477", "Hf3–C1 2.275 → 2.180", "O9–Hf3 2.093 → 2.183"], "columns": "atom | place at x = 0, in Å from the defect's middle | move to x = 1, in Å | moments at x = 0 and 1, in μB | Bader charges likewise", "nearest_atoms": ["C1 | 0.40 -0.49 1.03 | -0.03 0.12 0.07 | 0.42 0.00 | 0.50 -0.08", "In1 | -0.92 1.19 -0.66 | 0.01 -0.03 0.01 | 0.01 0.00 | 2.03 2.03", "O1 | 0.33 -0.66 -0.33 | 0.00 0.03 -0.04 | 0.14 0.00 | -1.28 -1.24", "O2 | 0.59 -1.69 1.75 | 0.01 0.00 0.09 | 0.10 0.00 | -1.29 -1.24", "O4 | -1.58 2.58 -2.10 | 0.01 -0.01 0.01 | 0.00 0.00 | -1.38 -1.38", "Hf1 | 1.69 1.51 1.57 | -0.02 -0.04 -0.02 | 0.07 0.00 | 2.70 2.67", "Hf2 | 2.17 -1.59 -1.01 | -0.05 0.03 0.03 | 0.02 0.00 | 2.77 2.77", "O5 | -1.98 2.65 0.59 | 0.00 -0.01 0.01 | 0.00 0.00 | -1.39 -1.39", "O6 | -1.83 -0.03 -2.25 | -0.02 0.00 -0.02 | 0.00 0.00 | -1.39 -1.39", "O7 | -2.40 -0.03 0.44 | -0.05 -0.01 -0.03 | 0.01 0.00 | -1.39 -1.39", "Hf3 | -1.55 -1.12 2.03 | 0.05 0.01 -0.07 | 0.14 0.00 | 2.66 2.60", "Hf4 | -0.49 -1.19 -3.35 | 0.00 0.01 0.01 | 0.00 0.00 | 2.75 2.75", "Hf5 | 1.20 -1.43 4.18 | -0.02 0.00 -0.04 | 0.01 0.00 | 2.77 2.77", "O9 | -2.38 -2.64 3.20 | -0.01 -0.03 0.00 | 0.01 0.00 | -1.40 -1.41"]}, "curves_in_HSE06": {"columns": "x | Q in u½Å | the cell's energy in eV above its own minimum, of C_O–In_Hf(+2) | of C_O–In_Hf(+1). Brackets mark a point that the curve leaves out, as one charge's electrons are changing their state there or before it, and a dash one that wasn't obtained.", "points": ["-1.58 | -3.43 | 2.603 | (5.010)", "-1.17 | -2.55 | 1.408 | 3.687", "-0.78 | -1.70 | 0.609 | 2.521", "-0.39 | -0.84 | 0.147 | 1.543", "0.00 | 0.00 | 0.000 | 0.802", "0.25 | 0.54 | 0.059 | 0.450", "0.50 | 1.09 | 0.231 | 0.200", "0.75 | 1.63 | 0.513 | 0.050", "1.00 | 2.18 | 0.897 | 0.000", "1.42 | 3.09 | 1.760 | 0.138", "1.87 | 4.08 | 2.980 | 0.597", "2.34 | 5.10 | 4.505 | 1.397", "2.84 | 6.17 | (6.032) | 2.597"]}, "host_crystal": {"primitive_cell_Å": ["5.1136 0.0000 -0.0068", "0.0000 5.1816 0.0000", "-0.8647 0.0000 5.2237"], "supercell_matrix": [[-1, 2, -1], [1, 2, 1], [2, -1, -1]], "nearest_image_Å": 12.4, "means_over_directions_in_r²SCAN": {"optical_permittivity": 4.55, "static_permittivity": 17.6, "mean_longitudinal_optical_phonon_meV": 83}, "masses_of_one_band_and_valley_in_HSE06": {"electron": {"density_of_states": 1.6, "harmonic_mean": 1.3}, "hole": {"density_of_states": 3.1, "harmonic_mean": 2.7}}}, "notes_on_the_results": {"notes_with_values_in_HSE06_unless_they_name_another_method": ["In C_O–In_Hf(+2), C has left its site.", "This C_O–In_Hf(+1) lies 0.15 eV above the lowest that was found at that charge, and so is metastable. The level between the two charges' lowest states is at 3.16 eV from the valence band's edge.", "C_O–In_Hf(+1) is never the lowest charge (a negative U), by at least 0.03 eV: +2 and 0 are equal at 3.13 eV from the valence band's edge."]}, "run_times": ["HSE06 relaxation and search for lower electronic states in our DFT code, 4 runs (144 atoms): 32 to 55 s each on one H100.", "HSE06 in our DFT code: both charges' relaxations, the points of both curves, and the searches for lower electronic states (144 atoms): 243 s on one H100.", "HSE06 relaxation of the perfect supercell, and band edges in the primitive cell, in our DFT code (144 atoms): 19 s on one H200.", "HSE06 electron–phonon couplings with the band edges in our DFT code (144 atoms): 156 s on one H100.", "DD-r²SCAN in our DFT code: both charges' relaxations, the points of both curves, and the searches for lower electronic states (144 atoms): 352 s on one H100.", "DD-r²SCAN relaxation of the perfect supercell, and band edges in the primitive cell, in our DFT code (144 atoms): 17 s on one H200.", "HISS in our DFT code: both charges' relaxations, the points of both curves, and the searches for lower electronic states (144 atoms): 305 s on one H100.", "HISS relaxation of the perfect supercell, and band edges in the primitive cell, in our DFT code (144 atoms): 49 s on one H200.", "r²SCAN in our DFT code: both charges' relaxations, the points of both curves, and the searches for lower electronic states (144 atoms): 1,207 s on 32 vCPUs (Intel Xeon 6975P-C).", "r²SCAN relaxation of the perfect supercell, and band edges in the primitive cell, in our DFT code (144 atoms): 20 s on 32 vCPUs (AMD EPYC)."]}